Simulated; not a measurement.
{"material": "amorphous SiO₂/largely crystalline HfO₂ with an oxide layer of In", "family": "dipole layers between amorphous silica and largely crystalline hafnia", "design": {"dopant": "In", "codopant": null, "share": 50}, "added_cations_1e14_per_cm2": {"In": 7.26}, "method": "Learned potentials made this structure. NEP89 quenched the two films, and PET-MAD relaxed them, and then, with every mass set to 25 u, melted the middle of the stack at 5000 K, held it at 3200 K for 4.5 ps, cooled it to 1400 K in 9 ps and then to 100 K, and relaxed it. r²SCAN at 500 eV (PAW, Γ point, dipole correction) then relaxed it for up to 12 steps, towards 0.12 eV/Å. Atoms tagged 0 stayed where the potentials put them, and those tagged 2 moved as one body. The undoped stacks' and crystalline oxides' values were calculated beforehand in the DFT code, with the same PAW files. A threshold shift is the vacuum step of a blank, which is the same stack with a layer of HfO₂, less this stack's.", "check_against_measurements": "This method missed its check: for six elements, differences between mean shifts were 0.32 V off, where 0.25 was allowed and predicting no change gives 0.44. That supports a large change's direction, and not its size. The other quantities are unchecked. No measured shift was compared for In.", "limits": "There is no silicon channel, gate metal or fixed charge, and the layer was put at the interface by hand. The potentials have no explicit long-range electrostatics. PET-MAD's energies favour large dipoles more than r²SCAN's do, so it probably exaggerates differences between layers. The slab's free faces can set its gap. The melt's height is fixed by an assumed volume for each oxide, which the added thickness mostly repeats.", "note": "This is one small glass. Its step scatters from glass to glass by 0.6 to 1.2 V, depending on the layer, so only the mean of many is a prediction. A state's shares are as the DFT code divides it among the atoms, and another division would give other shares.", "zero_of_the_shifts": "The blank only adds HfO₂ to HfO₂, which should shift nothing, yet its vacuum step lies 0.26 ± 0.05 V from that of the stack with no layer, for an unknown cause. So the zero of these shifts is unsure by about that much, and those from the blank were mostly more negative than the measured ones. This layer's mean shift is negative from the blank and positive from the stack with no layer, so the calculation doesn't show which way it moves a threshold.", "threshold_shift_of_all_cells_V": {"mean": -0.026, "standard_error": 0.066, "cells": 124, "mean_from_the_stack_with_no_layer": 0.25}, "r2SCAN": {"vacuum_step_hafnia_less_silica_eV": -0.509, "slab_gap_eV": 2.677, "highest_filled_state_shares": {"Si": 0.0, "O": 0.95, "Hf": 0.04, "In": 0.0}, "lowest_empty_state_shares": {"Si": 0.02, "O": 0.57, "Hf": 0.03, "In": 0.38}, "threshold_shift_V": -1.332, "largest_force_left_eV_per_angstrom": 0.112, "dopants": {"In": {"effective_coordination_number": 4.89, "oxygen_bond_angstrom": 2.129, "share_of_its_oxygens_on_Si": 0.23, "share_of_its_oxygens_on_Hf": 0.69}}, "Si_O_Si_bridges": 45, "oxygens_on_one_Si": 6, "O_O_bonds": 0}, "structure_from_the_learned_potentials": {"cell_angstrom": [10.5, 10.5, 29.0], "elements": "Si O O O O Si Si O O O Si O Si O O Si Si O Si Si O O O O O O O Si O O Si O O O O O O O Si O Si Si O O Si O Si O O O O Si O O O O Si O O O Si O O Si O O Si O O Si Si Si O O O O Hf O O Hf Hf O O O O O Hf O O O O O Hf O O O Hf O O O O O O Hf O O Hf Hf Hf O O O O O Hf O O Hf Hf Hf O O Hf O O Hf O O O O Hf Hf O O Hf O Hf O Hf Hf O Hf Hf O O O In O O O O In In O O O O O In In In In In O", "tags": "11111010010010001101010101001101001111001001101010010010000111100101101111211121121112111212112221221111212212122111111222222121212211222212222211111111111111111111", "positions_angstrom": [[9.084, 4.894, 11.576], [7.308, 9.35, 12.928], [3.844, 6.467, 9.675], [9.235, 10.435, 14.372], [7.926, 5.242, 12.676], [1.683, 9.349, 5.878], [9.085, 7.148, 9.458], [3.358, 4.165, 8.474], [4.925, 0.256, 5.636], [8.839, 8.738, 9.824], [9.61, 0.079, 6.063], [5.833, 0.377, 8.103], [2.961, 1.637, 11.286], [0.012, 7.313, 8.755], [5.95, 8.423, 5.306], [5.747, 9.278, 8.373], [8.115, 2.217, 9.991], [1.761, 2.698, 11.54], [7.364, 8.308, 6.151], [5.835, 2.402, 11.929], [2.105, 6.207, 7.722], [9.204, 6.307, 10.81], [8.967, 1.576, 5.885], [0.019, 4.563, 12.245], [4.511, 8.769, 7.427], [5.47, 8.644, 9.84], [7.072, 8.589, 7.734], [4.584, 9.181, 5.833], [8.88, 0.873, 10.474], [2.623, 0.142, 11.798], [1.116, 0.447, 8.183], [4.276, 2.063, 12.098], [8.209, 4.13, 6.575], [3.106, 8.949, 5.155], [9.415, 7.879, 14.034], [2.597, 4.901, 12.794], [6.552, 2.183, 10.488], [6.584, 1.435, 12.989], [8.014, 2.541, 6.807], [8.266, 6.064, 8.475], [8.876, 9.215, 13.307], [0.682, 6.831, 7.35], [0.907, 7.991, 6.272], [9.887, 9.539, 12.022], [6.277, 10.43, 13.601], [1.533, 2.036, 8.168], [9.746, 9.99, 10.439], [8.243, 2.182, 8.379], [1.674, 5.057, 10.252], [2.145, 10.183, 7.19], [6.48, 2.259, 6.399], [3.357, 9.441, 12.647], [10.131, 0.107, 7.62], [10.202, 5.732, 6.694], [5.76, 3.977, 12.302], [7.892, 6.78, 5.981], [8.597, 5.654, 6.925], [3.987, 2.076, 7.208], [8.492, 9.428, 5.743], [3.87, 2.822, 15.425], [1.549, 4.322, 11.733], [5.815, 6.539, 11.484], [8.702, 3.604, 10.639], [5.31, 1.259, 6.84], [0.48, 10.253, 5.184], [3.442, 1.735, 9.74], [3.064, 2.584, 8.406], [0.721, 10.346, 9.715], [3.673, 8.163, 11.689], [2.675, 5.5, 9.041], [4.697, 7.435, 10.667], [6.318, 5.473, 12.622], [0.168, 5.608, 16.525], [3.791, 0.159, 16.583], [2.036, 9.328, 22.031], [9.391, 2.786, 17.701], [7.263, 9.103, 17.985], [4.778, 9.975, 13.216], [9.035, 9.328, 22.03], [3.837, 9.534, 18.376], [2.132, 6.887, 19.789], [3.786, 9.002, 23.844], [5.28, 8.079, 17.88], [5.806, 0.134, 18.187], [0.171, 0.159, 20.106], [2.032, 1.356, 21.83], [0.266, 4.304, 18.371], [0.317, 5.446, 20.126], [3.831, 5.415, 20.181], [5.535, 4.077, 22.03], [7.376, 2.742, 19.479], [9.036, 4.08, 22.033], [5.542, 6.779, 19.701], [6.484, 0.037, 15.184], [3.785, 1.309, 23.784], [0.284, 6.561, 23.794], [3.787, 10.441, 22.313], [7.328, 2.473, 16.195], [7.286, 6.56, 23.789], [2.037, 4.08, 22.028], [0.361, 7.951, 19.896], [7.366, 0.305, 20.209], [3.829, 0.206, 20.053], [5.689, 1.544, 19.689], [0.288, 3.75, 23.843], [7.202, 8.012, 19.666], [5.535, 7.856, 23.42], [0.284, 10.443, 22.314], [7.388, 3.913, 17.66], [7.284, 3.75, 23.845], [0.269, 2.736, 19.838], [0.285, 9.004, 23.843], [9.033, 1.356, 21.833], [5.517, 5.374, 18.129], [3.829, 4.153, 18.558], [2.212, 8.204, 18.099], [8.907, 5.136, 18.472], [9.035, 1.506, 19.604], [8.934, 6.688, 19.746], [9.035, 7.856, 23.42], [9.037, 6.608, 21.836], [3.787, 6.56, 23.792], [5.535, 2.605, 23.419], [5.533, 1.355, 21.833], [0.285, 1.31, 23.786], [1.97, 1.611, 19.734], [7.284, 9.001, 23.844], [1.847, 0.245, 18.236], [5.533, 6.603, 21.836], [8.966, 0.074, 17.912], [9.036, 2.605, 23.419], [2.034, 7.857, 23.423], [3.675, 6.037, 15.87], [7.214, 5.59, 20.281], [0.286, 5.195, 22.32], [5.536, 9.327, 22.028], [3.786, 5.194, 22.318], [7.286, 1.309, 23.79], [0.29, 9.263, 18.403], [7.286, 5.192, 22.318], [2.034, 6.608, 21.839], [2.036, 2.605, 23.415], [7.287, 10.443, 22.316], [3.785, 3.751, 23.843], [2.38, 9.001, 13.848], [0.604, 1.139, 15.576], [0.708, 9.716, 14.672], [2.158, 5.489, 18.267], [0.458, 8.482, 16.318], [7.511, 5.386, 16.25], [7.285, 8.084, 16.256], [9.036, 1.312, 16.062], [2.366, 1.631, 16.395], [5.618, 5.796, 14.057], [9.127, 7.967, 18.092], [3.779, 2.712, 19.939], [2.086, 2.989, 17.98], [5.347, 2.828, 17.931], [5.76, 6.596, 16.188], [1.858, 6.815, 16.458], [3.861, 4.579, 14.321], [9.07, 6.93, 15.966], [5.443, 1.468, 16.215], [3.85, 7.984, 19.986]]}, "structure_after_r2SCAN": {"cell_angstrom": [10.5, 10.5, 29.0], "elements": "Si O O O O Si Si O O O Si O Si O O Si Si O Si Si O O O O O O O Si O O Si O O O O O O O Si O Si Si O O Si O Si O O O O Si O O O O Si O O O Si O O Si O O Si O O Si Si Si O O O O Hf O O Hf Hf O O O O O Hf O O O O O Hf O O O Hf O O O O O O Hf O O Hf Hf Hf O O O O O Hf O O Hf Hf Hf O O Hf O O Hf O O O O Hf Hf O O Hf O Hf O Hf Hf O Hf Hf O O O In O O O O In In O O O O O In In In In In O", "tags": "11111010010010001101010101001101001111001001101010010010000111100101101111211121121112111212112221221111212212122111111222222121212211222212222211111111111111111111", "positions_angstrom": [[9.239, 4.86, 11.509], [7.553, 9.515, 12.901], [3.814, 6.489, 9.69], [9.512, 10.631, 14.242], [8.031, 5.13, 12.551], [1.683, 9.349, 5.878], [9.097, 7.145, 9.464], [3.358, 4.165, 8.474], [4.925, 0.256, 5.636], [8.866, 8.738, 9.857], [9.61, 0.079, 6.063], [5.833, 0.377, 8.103], [3.091, 1.62, 11.295], [0.012, 7.313, 8.755], [5.95, 8.423, 5.306], [5.747, 9.278, 8.373], [8.22, 2.244, 9.984], [1.899, 2.681, 11.59], [7.364, 8.308, 6.151], [5.948, 2.498, 12.004], [2.105, 6.207, 7.722], [9.325, 6.296, 10.793], [8.967, 1.576, 5.885], [0.12, 4.508, 12.259], [4.511, 8.769, 7.427], [5.485, 8.666, 9.83], [7.072, 8.589, 7.734], [4.584, 9.181, 5.833], [8.936, 0.871, 10.438], [2.829, 0.11, 11.868], [1.116, 0.447, 8.183], [4.424, 2.052, 12.049], [8.209, 4.13, 6.575], [3.106, 8.949, 5.155], [9.646, 7.968, 13.852], [2.707, 5.029, 12.623], [6.702, 2.321, 10.582], [6.692, 1.569, 13.102], [8.014, 2.541, 6.807], [8.266, 6.064, 8.475], [9.128, 9.349, 13.268], [0.682, 6.831, 7.35], [0.907, 7.991, 6.272], [10.111, 9.64, 11.958], [6.529, 10.517, 13.663], [1.533, 2.036, 8.168], [9.811, 9.998, 10.4], [8.243, 2.182, 8.379], [1.646, 5.001, 10.195], [2.145, 10.183, 7.19], [6.48, 2.259, 6.399], [3.65, 9.416, 12.693], [10.131, 0.107, 7.62], [10.202, 5.732, 6.694], [5.765, 4.066, 12.4], [7.892, 6.78, 5.981], [8.597, 5.654, 6.925], [3.987, 2.076, 7.208], [8.492, 9.428, 5.743], [4.218, 3.198, 15.063], [1.636, 4.312, 11.7], [6.015, 6.442, 11.167], [8.937, 3.603, 10.515], [5.31, 1.259, 6.84], [0.48, 10.253, 5.184], [3.467, 1.709, 9.724], [3.064, 2.584, 8.406], [0.787, 10.337, 9.691], [3.942, 8.102, 11.789], [2.675, 5.5, 9.041], [4.798, 7.394, 10.612], [6.479, 5.543, 12.455], [0.624, 6.104, 16.105], [4.105, 0.639, 16.164], [2.39, 9.966, 21.62], [9.749, 3.368, 17.262], [7.557, 9.635, 17.356], [5.045, 9.99, 13.272], [9.388, 9.966, 21.619], [4.191, 10.091, 17.994], [2.48, 7.497, 19.382], [4.14, 9.64, 23.433], [5.583, 8.654, 17.407], [6.126, 0.692, 17.852], [0.532, 0.772, 19.717], [2.386, 1.994, 21.419], [0.635, 4.906, 17.971], [0.619, 6.058, 19.709], [4.187, 6.041, 19.772], [5.889, 4.715, 21.619], [7.746, 3.342, 19.101], [9.39, 4.718, 21.622], [5.908, 7.404, 19.294], [6.798, 0.196, 15.241], [4.139, 1.947, 23.373], [0.638, 7.199, 23.383], [4.141, 11.079, 21.902], [7.685, 2.829, 15.828], [7.64, 7.198, 23.378], [2.39, 4.718, 21.617], [0.688, 8.55, 19.464], [7.716, 0.948, 19.836], [4.136, 0.83, 19.643], [6.044, 2.142, 19.301], [0.642, 4.388, 23.432], [7.528, 8.645, 19.134], [5.889, 8.494, 23.009], [0.638, 11.081, 21.903], [7.765, 4.355, 17.237], [7.638, 4.388, 23.434], [0.623, 3.344, 19.422], [0.638, 9.642, 23.432], [9.387, 1.994, 21.422], [5.868, 5.962, 17.757], [4.165, 4.78, 18.148], [2.578, 8.78, 17.704], [9.249, 5.776, 17.952], [9.388, 2.078, 19.242], [9.268, 7.303, 19.308], [9.388, 8.494, 23.009], [9.39, 7.246, 21.425], [4.141, 7.198, 23.381], [5.889, 3.243, 23.008], [5.887, 1.993, 21.422], [0.639, 1.948, 23.375], [2.321, 2.218, 19.327], [7.637, 9.639, 23.433], [2.135, 0.87, 17.799], [5.887, 7.241, 21.425], [9.325, 0.64, 17.527], [9.389, 3.243, 23.008], [2.388, 8.495, 23.012], [3.936, 6.418, 15.608], [7.582, 6.227, 19.864], [0.64, 5.833, 21.91], [5.89, 9.965, 21.617], [4.14, 5.832, 21.907], [7.64, 1.947, 23.379], [0.601, 9.848, 17.973], [7.64, 5.83, 21.907], [2.388, 7.246, 21.428], [2.389, 3.243, 23.005], [7.64, 11.081, 21.905], [4.139, 4.389, 23.432], [2.645, 8.995, 13.892], [0.973, 1.726, 14.98], [1.083, 10.249, 14.298], [2.483, 6.076, 17.914], [0.841, 9.146, 15.992], [7.738, 5.68, 15.748], [7.594, 8.34, 15.841], [9.471, 1.827, 15.701], [2.672, 2.129, 16.032], [5.792, 6.196, 13.751], [9.454, 8.528, 17.608], [4.117, 3.337, 19.517], [2.436, 3.583, 17.54], [5.721, 3.408, 17.521], [6.021, 6.992, 15.822], [2.195, 7.484, 15.986], [4.057, 4.968, 14.092], [9.337, 7.13, 15.742], [5.781, 1.938, 15.897], [4.215, 8.606, 19.591]]}, "run_times": ["melt and quench of 2 cells with the learned potential PET-MAD, 64 runs (164 atoms): 2,241 to 4,167 s each on 4 vCPUs (AMD EPYC, Intel Xeon).", "r²SCAN relaxation, 127 runs (164 atoms): 98 to 1,196 s each on 16 vCPUs (AMD EPYC, Intel Xeon).", "HSE06 single point, 4 runs (164 atoms): 420 to 508 s each on 16 vCPUs (AMD EPYC)."]}